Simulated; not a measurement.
{"material": "Al0.67Sc0.33N with Y on 8.33% of the cation sites, as a (0001) film at +3% biaxial strain", "wanted": "its permittivity, stiffness and piezoelectric constants", "series": ["Wurtzites with 4 Y on cation sites, in a cell of 48 formula units, as a film at +3% strain: the host changes", "Al0.67Sc0.33N with 4 X on cation sites, in a cell of 48 formula units, as a film at +3% strain: the element X changes", "Al0.67Sc0.33N with 4 Y on cation sites, in a cell of 48 formula units, as a film: the strain changes", "Al0.67Sc0.33N with n Y on cation sites, in a cell of 48 formula units, as a film at +3% strain: the number n changes"], "method": "Plane-wave PAW DFT in our DFT code, at 0 K, in a neutral periodic cell of 48 formula units, Al28Sc16Y4N48, with a smooth cutoff centred at 570 eV (510 in HSE06). Structures were searched with the learned potential PET-MAD, and relaxed on the forces of r²SCAN+rVV10. The cations are in one fixed quasi-random arrangement. The film is a bulk cell with no surfaces, whose plane is held at this strain from the same composition's stress-free wurtzite phase (positive is tensile). Its height is free. Values in r²SCAN, PBEsol and LDA are each relaxed again in that functional, on its own lattice. Gaps are between the last filled and the first empty level on four k-points that include Γ, after a search for lower electronic states, and HSE06's are on the r²SCAN+rVV10 structures. Optical permittivities and Born charges are by perturbation theory, on k-points that our DFT code refines. The ions' harmonic response, the stiffness and the Berry phases are by finite differences on the k-point (¼, ¼, ¼).", "definitions": "Permittivities are relative and at fixed strain, stiffnesses are at fixed field, and piezoelectric constants are the proper ones. All are those of one domain, with no part from moving walls, hopping defects or a change of phase. Axis 3 is c, from a cation to the anion that it bonds along c, and the tensors are averaged about it. d33f = e33/C33 and e31f = e31 − e33·C13/C33 are a clamped film's, kt² = e33²/(e33² + ε₀·ε33·C33), and the sound speed is the longitudinal one at open circuit. Stiffnesses are the slopes of the stress in the strained state, and C13 is that of σ3. The effective polar frequency is that at which one vibration with all the Born charges' strength would give the ions' part of the permittivity. The shifts are means along axis 3, for a field or a strain along it, and linearity is tested only there. Coordinations are Hoppe's effective ones.", "known_errors": ["Mean errors of r²SCAN+rVV10 against measurements at room temperature, with marks that were set beforehand: undoped wurtzites' stiffness, 5% on 15 values (mark 10%); undoped wurtzites' piezoelectric constants, 17% on 6 values (mark 20%); undoped wurtzites' static permittivity, 8% on 5 values (mark 15%); AlScN's stiffness, 5% on 14 values (mark 10%) and 8% on 6 changes with doping (mark 50%); AlScN's piezoelectric constants e, 10% on 11 values (mark 20%) and 22% on 2 changes with doping (mark 50%); AlScN's piezoelectric constants d, 13% on 7 values (mark 30%); d33 in wurtzite alloys other than AlScN, 57% on 4 values (mark 30%), which misses; their gain in d33, 37% on 6 changes with doping (mark 50%); AlN alloys' coupling, 36% on 7 values (mark 30%) and 65% on 2 changes with doping (mark 50%), which misses; AlN alloys' sound speed, 6% on 5 values (mark 7%) and 20% on 3 changes with doping (mark 50%); AlN alloys' static permittivity, 19% on 8 values (mark 20%); wurtzites' optical permittivity, 12% on 11 values (mark 10%) and 37% on 5 changes with doping (mark 50%), which misses.", "For AlN and its alloys alone, the sizes were off by these amounts: static permittivity −35 to +15% (9 values); constants e −13 to +24% (14 values); constants d −22 to +28% (9 values); coupling −4 to +94% (7 values); stiffness −16 to +14% (19 values); optical permittivity −6 to −3% (3 values).", "Most alloys' measured values are films' or resonators', and laboratories differ by up to about half, so that error may not all be the method's. Strained films, GaN's piezoelectric constants and hosts other than AlN, GaN and ZnO weren't checked against measurements.", "Against denser k-meshes, in three alloys, the semilocal permittivities, stiffnesses and e33 moved by 0.2% at most, and the shears' e by under 2%.", "In 8 polar cells VASP, along our DFT code's patterns of shifts, differed on average by 12.6% in the ions' part of ε33, 1.2% in e33 and 0.3% in C33.", "In 12 nitride alloys, the standard deviation between two or three quasi-random arrangements was 0 to 8% in e33, 1 to 12% in d33f and 0 to 5% in ε33."], "doubts": ["Some of these results are doubtful; see the notes after them."], "phases": {"wurtzite": {"static_permittivity_33": {"r²SCAN+rVV10": 17.7, "r²SCAN": 17.42, "PBEsol": 20.51, "LDA": 20.86}, "static_permittivity_11": {"r²SCAN+rVV10": 10.56, "r²SCAN": 10.63, "PBEsol": 11.12, "LDA": 10.91}, "optical_permittivity_33": {"r²SCAN+rVV10": 5.58, "r²SCAN": 5.54, "PBEsol": 6.22, "LDA": 6.19}, "optical_permittivity_11": {"r²SCAN+rVV10": 5.28, "r²SCAN": 5.26, "PBEsol": 5.78, "LDA": 5.75}, "e33_C_per_m2": {"r²SCAN+rVV10": 3.78, "r²SCAN": 3.62, "PBEsol": 4.31, "LDA": 4.58}, "e31_C_per_m2": {"r²SCAN+rVV10": -0.75, "r²SCAN": -0.69, "PBEsol": -0.87, "LDA": -0.96}, "e15_C_per_m2": {"r²SCAN+rVV10": -0.09, "r²SCAN": -0.08, "PBEsol": -0.1, "LDA": -0.11}, "d33f_pm_per_V": {"r²SCAN+rVV10": 28.23, "r²SCAN": 26.25, "PBEsol": 40.49, "LDA": 42.48}, "e31f_C_per_m2": {"r²SCAN+rVV10": -4.4, "r²SCAN": -4.0, "PBEsol": -6.21, "LDA": -6.98}, "thickness_coupling_kt2_percent": {"r²SCAN+rVV10": 40.5, "r²SCAN": 38.1, "PBEsol": 49.0, "LDA": 51.3}, "C33_GPa": {"r²SCAN+rVV10": 134, "r²SCAN": 138, "PBEsol": 106, "LDA": 108}, "C11_GPa": {"r²SCAN+rVV10": 259, "r²SCAN": 257, "PBEsol": 251, "LDA": 265}, "C12_GPa": {"r²SCAN+rVV10": 137, "r²SCAN": 131, "PBEsol": 141, "LDA": 154}, "C13_GPa": {"r²SCAN+rVV10": 129, "r²SCAN": 126, "PBEsol": 132, "LDA": 142}, "C44_GPa": {"r²SCAN+rVV10": 119, "r²SCAN": 117, "PBEsol": 116, "LDA": 123}, "sound_speed_along_c_km_per_s": {"r²SCAN+rVV10": 7.95, "r²SCAN": 7.95, "PBEsol": 7.62, "LDA": 7.74}, "gap_eV": {"r²SCAN+rVV10": 2.76, "r²SCAN": 2.86, "PBEsol": 2.13, "LDA": 2.0, "HSE06": 3.58}, "lattice_constants_A": {"r²SCAN+rVV10": [3.426, 4.789], "r²SCAN": [3.429, 4.818], "PBEsol": [3.433, 4.719], "LDA": [3.409, 4.652]}, "what_explains_them_in_r²SCAN+rVV10": {"c_over_a": 1.398, "mean_u": 0.4231, "least_and_most_buckling_of_a_column_A": [0.11, 0.51], "volume_per_cation_site_A3": 24.35, "density_g_per_cm3": 3.556, "by_element": {"Al": {"coordination": 3.9, "bond_A": 1.935, "bader_charge_e": 2.49, "born_charge_11_33_e": [2.68, 2.86], "shift_against_N_pm_per_MV_per_cm": 0.42, "shift_against_N_pm_per_percent_of_strain": 1.87}, "Sc": {"coordination": 4.2, "bond_A": 2.12, "bader_charge_e": 1.89, "born_charge_11_33_e": [2.98, 3.4], "shift_against_N_pm_per_MV_per_cm": 0.65, "shift_against_N_pm_per_percent_of_strain": 2.26}, "Y": {"coordination": 4.4, "bond_A": 2.252, "bader_charge_e": 1.97, "born_charge_11_33_e": [3.17, 3.5], "shift_against_N_pm_per_MV_per_cm": 0.56, "shift_against_N_pm_per_percent_of_strain": 1.63}, "N": {"coordination": 3.8, "bond_A": 1.997, "bader_charge_e": -2.24, "born_charge_11_33_e": [-2.82, -3.09]}}, "mean_stress_in_the_plane_GPa": 6.1, "effective_polar_frequency_11_33_per_cm": [556, 401], "ions'_part_of_the_permittivity_33": {"linear": 12.12, "between fields of ±1 MV/cm": 12.11}, "with_the_ions_clamped": {"e33_C_per_m2": -0.24, "C33_GPa": 320}, "ions'_part_of_e33_C_per_m2": {"linear": 4.02, "between strains of ±0.5%": 4.03}}}}, "changes": {"from": "Al0.67Sc0.33N with Y on 8.33% of the cation sites, as a (0001) film at 0% biaxial strain", "the wurtzite phase's static permittivity along c": {"r²SCAN+rVV10": 3.76, "r²SCAN": 3.48, "PBEsol": 5.44, "LDA": 5.99, "methods_agree_on_the_sign": "yes"}, "the wurtzite phase's e33, in C/m²": {"r²SCAN+rVV10": 1.18, "r²SCAN": 1.11, "PBEsol": 1.51, "LDA": 1.64, "methods_agree_on_the_sign": "yes"}, "the wurtzite phase's d33 with its plane clamped, in pm/V": {"r²SCAN+rVV10": 14.89, "r²SCAN": 13.52, "PBEsol": 24.21, "LDA": 25.75, "methods_agree_on_the_sign": "yes"}, "the wurtzite phase's thickness coupling kt², in %": {"r²SCAN+rVV10": 18.6, "r²SCAN": 17.6, "PBEsol": 23.6, "LDA": 24.1, "methods_agree_on_the_sign": "yes"}, "the wurtzite phase's C33, in GPa": {"r²SCAN+rVV10": -61, "r²SCAN": -59, "PBEsol": -66, "LDA": -68, "methods_agree_on_the_sign": "yes"}}, "r²SCAN+rVV10_structure_of_the_wurtzite_phase": {"cell_A": [[10.279, 0.0, 0.0], [0.0, 11.869, 0.0], [0.0, 0.0, 9.578]], "fractional_positions": {"Al": "0.9986 0.0074 0.0072; 0.1654 0.2386 0.0121; 0.9976 0.1546 0.2550; 0.9942 0.0024 0.5052; 0.1527 0.2422 0.5001; 0.9959 0.1527 0.7566; 0.1591 0.9271 0.2561; 0.9940 0.5020 0.5099; 0.9950 0.6745 0.7551; 0.1588 0.9230 0.7548; 0.3362 0.1678 0.2664; 0.5087 0.4063 0.2700; 0.5125 0.2437 0.5053; 0.3380 0.4942 0.0221; 0.4991 0.7589 0.0040; 0.5095 0.9244 0.2591; 0.5125 0.7584 0.5066; 0.5010 0.9155 0.7511; 0.8379 0.2366 0.0110; 0.6665 0.1595 0.2581; 0.6705 0.9980 0.5096; 0.8340 0.2310 0.5009; 0.6742 0.1568 0.7522; 0.8291 0.9269 0.2604; 0.6719 0.5078 0.5021; 0.8300 0.7550 0.5168; 0.6661 0.6814 0.7522; 0.8379 0.9258 0.7486", "Sc": "0.1650 0.4018 0.2424; 0.0014 0.4926 0.9940; 0.1682 0.7587 0.9843; 0.1605 0.7577 0.5029; 0.3286 0.0019 0.0024; 0.4973 0.2492 0.9914; 0.3350 0.9954 0.4839; 0.3304 0.1584 0.7304; 0.5013 0.4173 0.7248; 0.3411 0.6791 0.2385; 0.3364 0.5028 0.4750; 0.3437 0.6727 0.7416; 0.6675 0.0013 0.9906; 0.8290 0.4027 0.2499; 0.8299 0.7688 0.9825; 0.6641 0.6776 0.2489", "Y": "0.1728 0.4096 0.7432; 0.9926 0.6743 0.2404; 0.8304 0.4016 0.7344; 0.6583 0.5039 0.9900", "N": "0.9952 0.9991 0.2061; 0.1657 0.2246 0.2125; 0.9953 0.1599 0.4500; 0.1492 0.4085 0.4715; 0.9998 0.9974 0.7012; 0.1463 0.2276 0.6950; 0.0019 0.1659 0.9580; 0.1807 0.4047 0.9912; 0.9963 0.4899 0.2100; 0.1741 0.7729 0.2108; 0.9839 0.6644 0.4780; 0.1484 0.9273 0.4530; 0.9993 0.5181 0.7176; 0.1558 0.7600 0.7285; 0.9962 0.6686 0.9641; 0.1516 0.9320 0.9532; 0.3375 0.0052 0.2327; 0.5021 0.2463 0.2203; 0.3352 0.1792 0.4689; 0.5195 0.4076 0.4723; 0.3315 0.9825 0.7078; 0.5188 0.2374 0.7056; 0.3209 0.1696 0.9508; 0.4767 0.4159 0.9458; 0.3494 0.4905 0.2298; 0.5025 0.7734 0.2017; 0.3472 0.6848 0.4668; 0.5200 0.9145 0.4565; 0.3402 0.5091 0.6871; 0.5158 0.7623 0.7024; 0.3458 0.6581 0.9781; 0.4932 0.9105 0.9482; 0.6664 0.0039 0.2116; 0.8329 0.2260 0.2106; 0.6683 0.1587 0.4566; 0.8326 0.4113 0.4796; 0.6658 0.9966 0.7117; 0.8360 0.2146 0.6955; 0.6788 0.1714 0.9500; 0.8369 0.3934 0.9749; 0.6562 0.4961 0.2269; 0.8199 0.7773 0.2008; 0.6718 0.6726 0.4685; 0.8328 0.9192 0.4632; 0.6636 0.5231 0.7115; 0.8330 0.7605 0.7194; 0.6541 0.6881 0.9539; 0.8472 0.9380 0.9438"}}, "notes_on_the_results": {"doubts": ["The methods disagree widely on the wurtzite phase's d33 with its plane clamped, in pm/V: from 26.25 to 42.48."]}, "run_times": ["one phase's search with PET-MAD, and its r²SCAN+rVV10 relaxations in our DFT code, 2 runs (96 atoms): 153 to 218 s each on 8 vCPUs (AMD EPYC).", "one phase's r²SCAN+rVV10 relaxations in our DFT code as a clamped film, with starts and steps from PET-MAD (96 atoms): 195 s on 8 vCPUs (Intel Xeon).", "r²SCAN+rVV10 relaxations and responses to fields and strains, for 1 phase, in our DFT code (96 atoms): 860 s on 16 vCPUs (AMD EPYC).", "the phases relaxed again in r²SCAN, in our DFT code, with steps from PET-MAD (96 atoms): 176 s on 8 vCPUs (AMD EPYC 9755).", "r²SCAN relaxations and responses to fields and strains, for 1 phase, in our DFT code (96 atoms): 1,113 s on 16 vCPUs (AMD EPYC).", "the phases relaxed again in PBEsol, in our DFT code, with steps from PET-MAD (96 atoms): 92 s on 8 vCPUs (AMD EPYC).", "PBEsol relaxations and responses to fields and strains, for 1 phase, in our DFT code (96 atoms): 1,356 s on 16 vCPUs (AMD EPYC 9755).", "the phases relaxed again in LDA, in our DFT code, with steps from PET-MAD (96 atoms): 94 s on 8 vCPUs (Intel Xeon).", "LDA relaxations and responses to fields and strains, for 1 phase, in our DFT code (96 atoms): 794 s on 16 vCPUs (AMD EPYC).", "HSE06 single points in our DFT code, with a search for lower electronic states (96 atoms): 241 s on 16 vCPUs (Intel Xeon)."]}